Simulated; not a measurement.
{"formula": "Ag2PdCr2S6", "space_group": "C2/m", "property": "dielectric response", "method": {"name": "r²SCAN finite displacements for the vibrations and the Born charges, by forces and Berry phases, and HSE06 perturbation theory for the electronic permittivity, at 0 K, in its magnetic order", "program": "dft", "known_error": "In our tests of this method on magnetic insulators in which HSE06 gave a value, most of them with a U, the electronic permittivity was typically 5% from the measured one (12 crystals, whose mean errors reached 10%), and the static one typically 7% (15, many measured at room temperature, whose mean errors reached 21%)."}, "notes": ["Perturbation theory here doesn't take r²SCAN with spin, so the electronic permittivity is HSE06's, on the same structure.", "The indices and the reflectance, at normal incidence, hold well below the gap and above the vibrations, and the polarisability is by Clausius and Mossotti's relation. A single permittivity is a mean over directions, and the single index and the reflectance follow from the mean electronic permittivity. The principal indices are listed lowest first, and the birefringence is their spread.", "Tensors have x along a and y in the plane of a and b, and a Born tensor is that of the atom at its site's listed position, with a row for each direction of the field. An element's sites are numbered in the structure's order.", "The listed frequencies are harmonic, at Γ and transverse, with each degenerate set given once. Stability away from Γ wasn't calculated.", "The remaining notes are on the crystal's structure and ground state.", "r²SCAN can choose the wrong magnetic order, or give one to a crystal that really has none."], "caution": "Some of these results are doubtful; see the notes after them.", "structure": {"cell": {"a": 6.089, "b": 10.389, "c": 7.16, "beta": 96.99}, "sites": [["Ag", "4g", 0, 0.1507, 0], ["Pd", "2c", 0, 0, 0.5], ["Cr", "4h", 0, 0.3426, 0.5], ["S", "4i", 0.3542, 0, 0.6917], ["S", "8j", 0.1403, 0.1678, 0.3223]], "relaxed_in": "r²SCAN", "starting_structure": "a calculated one from the Alexandria database"}, "values": {"static_permittivity": 9.76, "electronic_permittivity": 8.2, "ionic_permittivity": 1.56, "refractive_index": 2.86, "principal_refractive_indices": [2.518, 3.014, 3.029], "birefringence": 0.511, "reflectance_below_the_gap": 0.233, "electronic_polarisability_Å3_per_formula_unit": 37.9, "static_permittivity_tensor": [[11.4, 0, -0.16], [0, 10.9, 0], [-0.16, 0, 7.03]], "electronic_permittivity_tensor": [[9.08, 0, -0.04], [0, 9.18, 0], [-0.04, 0, 6.34]], "born_charges_e": [{"site": "Ag", "mean": 0.61, "tensor": [[0.42, 0, 0.01], [0, 0.42, 0], [-0.18, 0, 0.98]]}, {"site": "Pd", "mean": 1.15, "tensor": [[1.68, 0, -0.03], [0, 1.98, 0], [-0.39, 0, -0.22]]}, {"site": "Cr", "mean": 2.14, "tensor": [[3.24, 0, 0.12], [0, 2.72, 0], [0.37, 0, 0.47]]}, {"site": "S1", "mean": -1.26, "tensor": [[-1.78, 0, -0.22], [0, -1.52, 0], [0.04, 0, -0.48]]}, {"site": "S2", "mean": -1.03, "tensor": [[-1.36, 0.1, 0.05], [-0.06, -1.3, 0.21], [-0.02, 0.08, -0.43]]}], "infrared_active_frequencies_cm-1": [44, 50, 151, 164, 198, 212, 285, 286, 293, 312, 318, 333, 339, 346, 392], "permittivity_that_each_adds": [0.25, 0.09, 0.12, 0.02, 0.03, 0.06, 0.09, 0.0, 0.0, 0.11, 0.0, 0.43, 0.01, 0.34, 0.03], "other_optical_frequencies_cm-1": [25, 50, 120, 152, 188, 229, 254, 259, 279, 280, 305, 315, 318, 368, 370], "highest_polar_longitudinal_frequency_cm-1": 395}, "ground_state": {"method": "r²SCAN", "program": "dft", "energy_above_hull_meV_per_atom": 52, "magnetic_order": "antiferromagnetic"}, "notes_on_the_results": {"notes": ["Of the 1.56 that the ions add to the mean permittivity, 0.43 comes from the vibration at 333 cm⁻¹ (kinetic energy 53% S, 34% Cr and 13% Pd), 0.34 from that at 346 cm⁻¹ (54% S and 42% Cr) and 0.25 from that at 44 cm⁻¹ (64% Ag, 16% S and 10% Cr). The polar vibrations' mean frequency, weighted by what each adds and taken over inverse squares, is 92 cm⁻¹.", "The lowest optical vibration's kinetic energy is 99% Ag, and the highest one's 68% S and 19% Cr.", "Where the gap without exact exchange is narrow or closed, as it is here, HSE06's electronic permittivity can be far off.", "The structure's symmetry forbids piezoelectricity.", "For comparison, the crystal was relaxed again and calculated wholly in PBEsol, with a U of 2.8 eV on Cr. Its volume there is 1.9% smaller. Its gap on the k-mesh is then 0.79 eV. That gives a mean electronic permittivity of 10.53 and a static one of 11.8, with the lowest vibration at 18 cm⁻¹. That relaxation, and any run in PBEsol with phonons or Berry phases, count in this record's times, but not in its values.", "The remaining notes are on the crystal's structure and ground state.", "Without a U, the gap in r²SCAN of a compound with moments on an open d shell can be several times too narrow."]}, "run_times": {"this_property": ["r²SCAN finite-difference Γ-point phonons with their ground state (22 atoms, 60 k-points, spin-polarised): 20 min on 16 vCPUs (Intel Xeon).", "r²SCAN single point with Berry-phase polarisation, 19 runs (22 atoms, 96 k-points, spin-polarised): 23 to 85 s each on 16 vCPUs (Intel Xeon), summing to 21 min.", "HSE06 single point (22 atoms, 24 k-points, spin-polarised): 74 s on 16 vCPUs (Intel Xeon).", "HSE06 DFPT permittivity and Born charges with their ground state (22 atoms, 24 k-points, further k-points of its own for the field's response, spin-polarised): 27 min on 32 vCPUs (Intel Xeon).", "PBEsol+U single point (22 atoms, 30 k-points, spin-polarised): 34 s on 4 vCPUs (Intel Xeon).", "PBEsol+U single point, 2 runs (22 atoms, 96 k-points, spin-polarised): 23 to 29 s each on 16 vCPUs (Intel Xeon).", "PBEsol+U relaxation (22 atoms, 45 k-points, spin-polarised, 5 steps): 21 s on 16 vCPUs (Intel Xeon).", "PBEsol+U single point with band energies, 3 runs (22 atoms, 96 k-points, spin-polarised): from 29 s (bands at 10 k-points) to 61 s (bands at 105 k-points) on 16 vCPUs, summing to 2.2 min.", "PBEsol+U DFPT Γ-point phonons, permittivity and Born charges with their ground state (22 atoms, 60 k-points, further k-points of its own for the field's response, spin-polarised): 8.3 min on 16 vCPUs (Intel Xeon).", "Together these used 29 vCPU-hours."]}}